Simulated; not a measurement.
{"formula": "Ba5P3", "space_group": "P6_3/mcm", "property": "band gap and magnetic moments under pressure", "method": {"name": "r²SCAN+rVV10, from cells of slightly less and more volume with the shape and atoms relaxed, at 0 K", "program": "dft", "known_error": "In our tests of r²SCAN on nine mostly stiff crystals without moments, the gap's dE/d ln V was on average 1.0 eV from the measured one and its dE/dP 7 meV per GPa, though a soft crystal's error per GPa can be many times that, and those tests say nothing of a magnet's slopes."}, "notes": ["The remaining notes are on the crystal's structure and ground state.", "r²SCAN+rVV10 can choose the wrong magnetic order, or give one to a crystal that really has none."], "caution": "Some of these results are doubtful; see the notes after them.", "values": {"gap_slope_with_pressure_meV_per_GPa": 13.9, "gap_slope_with_log_volume_eV": -0.43, "least_direct_gap_slope_with_log_volume_eV": -0.86, "log_moment_slope_with_log_volume": 0.03, "hydrostatic_bulk_modulus_GPa": 31.0}, "structure": {"cell": {"a": 9.258, "c": 7.534}, "sites": [["Ba", "4d", "1/3", "2/3", 0], ["Ba", "6g", 0.2583, 0, 0.25], ["P", "6g", 0.6072, 0, 0.25]], "relaxed_in": "r²SCAN+rVV10", "starting_structure": "a calculated one from the Alexandria database"}, "ground_state": {"method": "r²SCAN+rVV10", "program": "dft", "energy_above_hull_meV_per_atom": 0, "band_gap_eV": 0.18, "magnetic_order": "ferromagnetic", "kind_of_order_is_decided_in_this_method": false}, "notes_on_the_results": {"notes": ["With 1% less and more volume (steps of 0.01 in ln V), and the shape and atoms relaxed, in the same magnetic order, the pressure changes by +0.32 and −0.30 GPa, which is a bulk modulus of 31.0 GPa. Each 1% of volume changes a by 0.16% and c by 0.67%.", "The r²SCAN+rVV10 gap changes by +5 meV when squeezed and by −4 meV when stretched, so dE/d ln V is −0.43 eV and dE/dP is 13.9 meV per GPa.", "The least direct gap changes by +8 meV when squeezed and by −9 meV when stretched, so its dE/d ln V is −0.86 eV and its dE/dP is 27.8 meV per GPa.", "The integral of the spin density's size, which is 0.13 μB per atom, changes by −0.03% when squeezed and by +0.03% when stretched, so d ln m/d ln V is 0.03. The net moment doesn't change.", "Its elastic constants didn't settle whether the structure is mechanically stable, and these results are for it with its symmetry kept.", "A slope of under 1 eV in the volume is within the method's error, so even its sign is unsure.", "The remaining notes are on the crystal's structure and ground state.", "The magnetic order is undecided, since a rougher run with opposed spins, which are slight within the atomic spheres, ended near or below parallel spins and wasn't followed up.", "In r²SCAN+rVV10, a gap as narrow as this crystal's is often half the real one, or less."]}, "run_times": {"this_property": ["r²SCAN+rVV10 relaxation in a fixed cell, 5 runs (16 atoms, 80 k-points, spin-polarised): from 12 s (1 step) to 21 s (3 steps) on 16 vCPUs (AMD EPYC), summing to 82 s.", "r²SCAN+rVV10 single point with band energies, 3 runs (16 atoms, 80 k-points, bands at 42 k-points, spin-polarised): 25 to 26 s each on 16 vCPUs (AMD EPYC), summing to 77 s.", "Together these used 42 vCPU-minutes."]}}